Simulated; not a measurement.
{"formula": "KNaYCl5", "space_group": "C2/c", "property": "electric field gradients and quadrupole couplings", "method": {"name": "r²SCAN+rVV10", "program": "dft", "known_error": "In our tests on 74 crystals, 83 quadrupole couplings of various elements lay typically 10% from the measured ones, and within 25% four times in five, though small ones can be far off."}, "notes": ["The gradients are for atoms at rest. Vzz is the tensor's principal value of largest size. A coupling is the size of eQVzz/h, for the isotope's tabulated quadrupole moment Q (Stone, IAEA, INDC(NDS)-0833, 2021). A site's number counts its element's sites in the structure's order.", "The remaining notes are on the crystal's structure and ground state.", "The gap of a halide in r²SCAN+rVV10 is typically 25 to 35% too narrow, by our tests."], "caution": "Some of these results are doubtful; see the notes after them.", "values": {"sites": {"K": {"Vzz_1e21_V_per_m2": -2.28, "asymmetry": 0.26, "isotope": "39K", "quadrupole_coupling_size_MHz": 3.32, "highest_NQR_line_MHz": 1.68}, "Na": {"Vzz_1e21_V_per_m2": 0.68, "asymmetry": 0.3, "isotope": "23Na", "quadrupole_coupling_size_MHz": 1.7, "highest_NQR_line_MHz": 0.863}, "Y": {"Vzz_1e21_V_per_m2": 4.82, "asymmetry": 0.71}, "Cl1": {"Vzz_1e21_V_per_m2": 4.67, "asymmetry": 0.89, "Vzz_axis": "at 27° to its shortest bond (to Y)", "isotope": "35Cl", "quadrupole_coupling_size_MHz": 9.23, "highest_NQR_line_MHz": 5.19}, "Cl2": {"Vzz_1e21_V_per_m2": 3.83, "asymmetry": 0.43, "Vzz_axis": "towards a neighbouring Y", "isotope": "35Cl", "quadrupole_coupling_size_MHz": 7.56, "highest_NQR_line_MHz": 3.9}, "Cl3": {"Vzz_1e21_V_per_m2": 3.28, "asymmetry": 0.79, "Vzz_axis": "towards a neighbouring Y", "isotope": "35Cl", "quadrupole_coupling_size_MHz": 6.47, "highest_NQR_line_MHz": 3.56}}}, "structure": {"cell": {"a": 8.28, "b": 12.473, "c": 9.584, "beta": 106.32}, "sites": [["K", "4e", 0, 0.3614, 0.25], ["Na", "4e", 0, 0.6762, 0.25], ["Y", "4a", 0, 0, 0], ["Cl", "4e", 0, 0.0945, 0.25], ["Cl", "8f", 0.1274, 0.1823, 0.6121], ["Cl", "8f", 0.1882, 0.4368, 0.9705]], "relaxed_in": "r²SCAN+rVV10", "starting_structure": "a calculated one from the Alexandria database"}, "ground_state": {"method": "r²SCAN+rVV10", "program": "dft", "energy_above_hull_meV_per_atom": 66, "magnetic_order": "none"}, "notes_on_the_results": {"notes": ["By Löwdin's projections, Cl1's p orbital along the axis of Vzz holds 1.77 electrons, and the two across it 1.87 each on average; Cl2's p orbital along the axis of Vzz holds 1.82 electrons, and the two across it 1.90 each on average; Cl3's p orbital along the axis of Vzz holds 1.83 electrons, and the two across it 1.90 each on average. These counts move charge from anions to cations, so they compare only between sites with like neighbours, and to about 0.03 electron. In our tests an imbalance of under 0.2 electron followed the gradient poorly.", "Where the asymmetry is near 1, Vzz's sign and axis say little."]}, "run_times": {"this_property": ["r²SCAN+rVV10 single point with electric field gradients (16 atoms, 96 k-points): 17 s on 16 vCPUs (Intel Xeon).", "r²SCAN+rVV10 single point (16 atoms, 96 k-points): 13 s on 16 vCPUs (Intel Xeon).", "Together these used 8.0 vCPU-minutes."]}}